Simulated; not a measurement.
{"material": "amorphous SiO₂/largely crystalline HfO₂ with an oxide layer of 75% Ga and 25% Al", "family": "dipole layers between amorphous silica and largely crystalline hafnia", "design": {"dopant": "Al", "codopant": "Ga", "share": 75}, "added_cations_1e14_per_cm2": {"Al": 1.81, "Ga": 5.44}, "method": "Learned potentials made this structure. NEP89 quenched the two films, and PET-MAD relaxed them, and then, with every mass set to 25 u, melted the middle of the stack at 5000 K, held it at 3200 K for 4.5 ps, cooled it to 1400 K in 9 ps and then to 100 K, and relaxed it. r²SCAN at 500 eV (PAW, Γ point, dipole correction) then relaxed it for up to 12 steps, towards 0.12 eV/Å. Atoms tagged 0 stayed where the potentials put them, and those tagged 2 moved as one body. The undoped stacks' and crystalline oxides' values were calculated beforehand in the DFT code, with the same PAW files. A threshold shift is the vacuum step of a blank, which is the same stack with a layer of HfO₂, less this stack's.", "check_against_measurements": "This method missed its check: for six elements, differences between mean shifts were 0.32 V off, where 0.25 was allowed and predicting no change gives 0.44. That supports a large change's direction, and not its size. The other quantities are unchecked. Measured with Al alone, in other stacks: +40 mV for each 10¹⁴/cm² (Suarez-Segovia et al., IEEE Electron Device Letters), and +0.12 V for 0.56 nm of its oxide (Zheng et al., IEEE Transactions on Electron Devices, 2022). No measured shift was compared for Ga.", "limits": "There is no silicon channel, gate metal or fixed charge, and the layer was put at the interface by hand. The potentials have no explicit long-range electrostatics. PET-MAD's energies favour large dipoles more than r²SCAN's do, so it probably exaggerates differences between layers. The slab's free faces can set its gap. The melt's height is fixed by an assumed volume for each oxide, which the added thickness mostly repeats.", "note": "This is one small glass. Its step scatters from glass to glass by 0.6 to 1.2 V, depending on the layer, so only the mean of many is a prediction. A state's shares are as the DFT code divides it among the atoms, and another division would give other shares.", "zero_of_the_shifts": "The blank only adds HfO₂ to HfO₂, which should shift nothing, yet its vacuum step lies 0.26 ± 0.05 V from that of the stack with no layer, for an unknown cause. So the zero of these shifts is unsure by about that much, and those from the blank were mostly more negative than the measured ones.", "threshold_shift_of_all_cells_V": {"mean": 0.098, "standard_error": 0.073, "cells": 128, "mean_from_the_stack_with_no_layer": 0.363}, "r2SCAN": {"vacuum_step_hafnia_less_silica_eV": -1.036, "slab_gap_eV": 3.757, "highest_filled_state_shares": {"O": 0.96, "Si": 0.0, "Hf": 0.02, "Ga": 0.01, "Al": 0.01}, "lowest_empty_state_shares": {"O": 0.6, "Si": 0.1, "Hf": 0.05, "Ga": 0.24, "Al": 0.01}, "threshold_shift_V": 0.038, "largest_force_left_eV_per_angstrom": 0.095, "dopants": {"Al": {"effective_coordination_number": 3.97, "oxygen_bond_angstrom": 1.771, "share_of_its_oxygens_on_Si": 0.38, "share_of_its_oxygens_on_Hf": 0.5}, "Ga": {"effective_coordination_number": 3.98, "oxygen_bond_angstrom": 1.869, "share_of_its_oxygens_on_Si": 0.32, "share_of_its_oxygens_on_Hf": 0.64}}, "Si_O_Si_bridges": 41, "oxygens_on_one_Si": 13, "O_O_bonds": 0}, "structure_from_the_learned_potentials": {"cell_angstrom": [10.5, 10.5, 29.0], "elements": "O O Si Si Si Si O Si O O O Si O O O O O O O O Si Si Si Si O O O O O O O Si O O O O O O Si O Si O O O Si Si Si Si O O Si Si Si O O O Si O O O O O O Si Si Si O O O O O O Hf O O O Hf O Hf O O Hf Hf O Hf O O O O Hf O Hf Hf O O O O O O O O O O O O O O O O Hf O O Hf Hf O Hf O O O O Hf Hf Hf O Hf Hf Hf Hf O O O O O O Hf O O O O Hf Hf O O Hf O O Ga O O O O Ga Al Al O Ga O Ga O O O Ga Ga O", "tags": "01000011111001110101001001000010001001101101101111101111101100010011000011211122222122212221112211222121211111121222211212121221121122211211212111111111111111111111", "positions_angstrom": [[1.488, 1.186, 7.277], [3.776, 1.304, 10.503], [5.208, 3.607, 6.621], [2.001, 6.512, 8.842], [0.108, 1.765, 7.972], [2.524, 10.424, 7.051], [0.252, 4.142, 11.807], [7.95, 1.082, 12.17], [2.88, 2.941, 12.184], [3.71, 0.706, 13.263], [7.412, 2.531, 12.319], [10.142, 4.735, 8.272], [2.964, 9.984, 8.57], [9.748, 9.674, 10.519], [4.74, 9.424, 10.333], [7.948, 0.052, 13.415], [0.076, 7.246, 5.478], [9.999, 8.859, 13.181], [6.92, 10.474, 6.49], [5.681, 9.595, 12.869], [5.449, 0.636, 6.824], [6.545, 5.991, 6.763], [2.893, 6.986, 11.841], [3.738, 6.014, 6.486], [5.057, 3.62, 8.238], [6.644, 3.961, 10.376], [7.717, 6.801, 6.007], [5.443, 2.107, 6.144], [2.614, 6.814, 5.654], [1.752, 9.341, 6.119], [2.343, 7.046, 10.312], [5.653, 4.68, 9.301], [9.348, 0.839, 7.462], [1.266, 7.563, 7.846], [7.075, 8.426, 10.982], [9.539, 5.99, 7.451], [3.376, 6.123, 8.071], [1.745, 7.753, 12.701], [9.672, 5.15, 11.193], [9.103, 8.836, 6.592], [5.502, 8.726, 11.583], [0.16, 1.553, 9.606], [10.342, 3.314, 7.491], [9.706, 1.025, 12.217], [7.034, 4.044, 11.949], [9.23, 7.217, 6.407], [3.021, 1.275, 11.97], [9.535, 10.308, 13.623], [4.42, 5.09, 10.263], [9.289, 4.671, 9.671], [0.13, 0.528, 10.868], [4.172, 0.146, 9.449], [3.482, 6.757, 16.331], [8.29, 5.042, 12.073], [10.124, 6.721, 11.416], [0.625, 5.367, 18.083], [0.152, 7.4, 12.822], [7.96, 9.428, 8.687], [1.577, 0.518, 11.59], [7.534, 0.476, 10.757], [6.523, 4.466, 6.195], [3.907, 4.44, 6.058], [3.986, 0.092, 6.304], [8.076, 9.504, 10.267], [1.427, 7.761, 6.229], [8.323, 10.082, 7.26], [4.445, 7.471, 11.931], [2.811, 5.454, 12.538], [5.176, 6.732, 6.296], [1.083, 5.178, 8.882], [6.45, 5.825, 8.414], [5.37, 0.556, 8.443], [7.622, 1.681, 19.35], [3.427, 8.14, 17.204], [7.481, 4.378, 21.7], [4.102, 0.203, 18.056], [7.277, 2.614, 15.813], [7.777, 8.891, 17.926], [7.482, 8.159, 23.079], [0.487, 6.912, 21.498], [3.982, 4.384, 21.71], [5.732, 5.494, 21.983], [3.98, 8.162, 23.085], [2.175, 8.315, 19.453], [5.732, 0.25, 21.992], [0.482, 4.383, 21.709], [9.231, 1.613, 23.472], [9.432, 5.51, 16.244], [2.231, 1.618, 23.479], [3.981, 2.914, 23.103], [5.732, 1.615, 23.469], [0.529, 7.007, 19.406], [7.512, 7.304, 19.332], [1.937, 3.148, 20.061], [2.232, 9.31, 23.516], [2.232, 4.062, 23.522], [9.197, 5.728, 19.791], [8.142, 3.808, 14.522], [9.228, 4.058, 23.521], [0.484, 9.637, 21.699], [3.974, 1.665, 21.516], [5.924, 4.199, 16.1], [2.23, 6.868, 23.463], [9.392, 8.205, 19.725], [7.48, 1.66, 21.514], [1.314, 2.714, 17.679], [0.298, 0.204, 17.974], [5.825, 0.779, 19.876], [1.162, 3.2, 14.613], [9.078, 4.48, 18.055], [4.572, 6.548, 15.209], [3.97, 6.913, 21.499], [2.271, 9.877, 17.749], [0.484, 8.16, 23.084], [5.734, 9.306, 23.511], [2.232, 0.256, 21.997], [7.482, 9.633, 21.693], [0.327, 8.04, 17.502], [7.095, 1.0, 17.468], [3.98, 9.637, 21.7], [0.597, 1.87, 15.951], [0.482, 2.913, 23.104], [5.693, 4.653, 18.112], [9.233, 6.863, 23.451], [0.536, 1.765, 19.421], [9.232, 5.494, 21.983], [2.231, 5.5, 21.988], [5.895, 9.865, 17.506], [2.045, 0.473, 16.159], [5.735, 4.06, 23.522], [9.156, 0.432, 19.823], [6.144, 1.57, 14.663], [5.73, 6.866, 23.45], [0.483, 1.665, 21.517], [7.482, 2.911, 23.1], [2.348, 5.797, 19.881], [7.398, 5.889, 17.929], [9.23, 9.303, 23.509], [5.361, 9.72, 15.693], [2.386, 4.17, 18.554], [9.233, 0.25, 21.992], [2.295, 0.552, 19.739], [7.48, 6.906, 21.496], [3.887, 7.253, 19.379], [4.279, 3.197, 18.664], [5.709, 4.485, 12.855], [9.47, 9.488, 18.377], [5.589, 5.773, 19.837], [9.41, 2.973, 19.447], [10.286, 6.342, 13.99], [7.401, 6.452, 14.392], [0.414, 6.524, 16.408], [5.189, 0.142, 14.188], [8.792, 5.453, 14.576], [2.063, 6.285, 15.765], [5.963, 5.509, 14.721], [3.871, 5.769, 17.704], [4.124, 4.329, 11.856], [5.608, 8.265, 19.032], [7.2, 3.413, 18.382], [10.048, 0.45, 14.938], [4.044, 1.459, 19.503], [1.512, 4.004, 13.067], [9.265, 2.732, 16.72]]}, "structure_after_r2SCAN": {"cell_angstrom": [10.5, 10.5, 29.0], "elements": "O O Si Si Si Si O Si O O O Si O O O O O O O O Si Si Si Si O O O O O O O Si O O O O O O Si O Si O O O Si Si Si Si O O Si Si Si O O O Si O O O O O O Si Si Si O O O O O O Hf O O O Hf O Hf O O Hf Hf O Hf O O O O Hf O Hf Hf O O O O O O O O O O O O O O O O Hf O O Hf Hf O Hf O O O O Hf Hf Hf O Hf Hf Hf Hf O O O O O O Hf O O O O Hf Hf O O Hf O O Ga O O O O Ga Al Al O Ga O Ga O O O Ga Ga O", "tags": "01000011111001110101001001000010001001101101101111101111101100010011000011211122222122212221112211222121211111121222211212121221121122211211212111111111111111111111", "positions_angstrom": [[1.488, 1.186, 7.277], [3.764, 1.32, 10.477], [5.208, 3.607, 6.621], [2.001, 6.512, 8.842], [0.108, 1.765, 7.972], [2.524, 10.424, 7.051], [0.218, 4.306, 11.711], [7.903, 1.168, 12.11], [2.805, 3.039, 12.066], [3.62, 0.857, 13.234], [7.419, 2.625, 12.29], [10.142, 4.735, 8.272], [2.964, 9.984, 8.57], [9.726, 9.742, 10.507], [4.737, 9.407, 10.292], [7.884, 0.123, 13.342], [0.076, 7.246, 5.478], [9.998, 9.004, 13.11], [6.92, 10.474, 6.49], [5.604, 9.786, 12.787], [5.449, 0.636, 6.824], [6.545, 5.991, 6.763], [2.892, 7.07, 11.82], [3.738, 6.014, 6.486], [5.057, 3.62, 8.238], [6.625, 4.002, 10.406], [7.717, 6.801, 6.007], [5.443, 2.107, 6.144], [2.614, 6.814, 5.654], [1.752, 9.341, 6.119], [2.361, 7.087, 10.287], [5.653, 4.68, 9.301], [9.348, 0.839, 7.462], [1.266, 7.563, 7.846], [7.076, 8.503, 11.021], [9.539, 5.99, 7.451], [3.376, 6.123, 8.071], [1.713, 7.862, 12.608], [9.618, 5.291, 11.113], [9.103, 8.836, 6.592], [5.494, 8.796, 11.584], [0.136, 1.614, 9.599], [10.342, 3.314, 7.491], [9.661, 1.12, 12.178], [7.022, 4.152, 11.99], [9.23, 7.217, 6.407], [2.961, 1.376, 11.911], [9.471, 10.422, 13.579], [4.4, 5.135, 10.214], [9.238, 4.722, 9.63], [0.093, 0.594, 10.855], [4.172, 0.146, 9.449], [3.323, 7.101, 16.112], [8.245, 5.21, 12.003], [10.078, 6.875, 11.266], [0.461, 5.726, 17.867], [0.112, 7.548, 12.678], [7.96, 9.428, 8.687], [1.536, 0.587, 11.564], [7.515, 0.559, 10.69], [6.523, 4.466, 6.195], [3.907, 4.44, 6.058], [3.986, 0.092, 6.304], [8.057, 9.564, 10.262], [1.427, 7.761, 6.229], [8.323, 10.082, 7.26], [4.445, 7.542, 11.956], [2.806, 5.546, 12.51], [5.176, 6.732, 6.296], [1.083, 5.178, 8.882], [6.45, 5.825, 8.414], [5.37, 0.556, 8.443], [7.486, 2.059, 19.136], [3.249, 8.474, 16.996], [7.318, 4.777, 21.47], [3.956, 0.551, 17.858], [7.098, 2.928, 15.678], [7.644, 9.226, 17.715], [7.319, 8.558, 22.849], [0.324, 7.311, 21.268], [3.819, 4.783, 21.48], [5.569, 5.894, 21.754], [3.817, 8.561, 22.855], [2.018, 8.69, 19.243], [5.569, 0.65, 21.762], [0.319, 4.782, 21.48], [9.068, 2.012, 23.242], [9.236, 5.851, 16.04], [2.068, 2.017, 23.249], [3.818, 3.313, 22.873], [5.569, 2.014, 23.24], [0.382, 7.39, 19.177], [7.377, 7.662, 19.117], [1.761, 3.543, 19.851], [2.069, 9.709, 23.286], [2.069, 4.462, 23.293], [9.023, 6.114, 19.55], [7.916, 4.116, 14.319], [9.065, 4.457, 23.291], [0.322, 10.036, 21.47], [3.811, 2.064, 21.286], [5.727, 4.527, 15.892], [2.067, 7.267, 23.233], [9.255, 8.589, 19.509], [7.317, 2.059, 21.284], [1.156, 3.074, 17.47], [0.153, 0.581, 17.736], [5.674, 1.148, 19.646], [1.051, 3.388, 14.475], [8.892, 4.848, 17.839], [4.417, 6.888, 14.994], [3.807, 7.312, 21.269], [2.137, 10.222, 17.543], [0.321, 8.559, 22.854], [5.571, 9.705, 23.281], [2.069, 0.655, 21.767], [7.319, 10.032, 21.463], [0.157, 8.387, 17.269], [6.978, 1.322, 17.284], [3.817, 10.036, 21.47], [0.443, 2.108, 15.815], [0.319, 3.312, 22.874], [5.52, 5.014, 17.892], [9.07, 7.262, 23.222], [0.378, 2.15, 19.204], [9.069, 5.893, 21.754], [2.068, 5.899, 21.758], [5.768, 10.203, 17.372], [1.964, 0.798, 15.953], [5.572, 4.459, 23.292], [9.014, 0.806, 19.59], [6.05, 1.784, 14.543], [5.567, 7.265, 23.22], [0.32, 2.064, 21.287], [7.319, 3.31, 22.87], [2.194, 6.175, 19.646], [7.215, 6.242, 17.715], [9.068, 9.702, 23.279], [5.245, 9.926, 15.585], [2.222, 4.531, 18.337], [9.07, 0.649, 21.763], [2.133, 0.942, 19.514], [7.317, 7.306, 21.266], [3.73, 7.612, 19.159], [4.119, 3.556, 18.456], [5.648, 4.615, 12.805], [9.335, 9.844, 18.132], [5.411, 6.134, 19.612], [9.24, 3.35, 19.228], [10.187, 6.494, 13.819], [7.253, 6.765, 14.158], [0.245, 6.838, 16.195], [5.11, 0.341, 14.098], [8.624, 5.734, 14.359], [1.9, 6.63, 15.552], [5.81, 5.836, 14.527], [3.715, 6.115, 17.472], [4.093, 4.389, 11.798], [5.466, 8.624, 18.848], [7.028, 3.748, 18.099], [9.938, 0.595, 14.89], [3.891, 1.828, 19.284], [1.473, 4.168, 12.956], [9.088, 3.051, 16.511]]}, "run_times": ["melt and quench of 2 cells with the learned potential PET-MAD, 64 runs (164 atoms): 2,758 to 4,999 s each on 4 vCPUs (AMD EPYC, Intel Xeon).", "r²SCAN relaxation, 128 runs (164 atoms): 114 to 558 s each on 16 vCPUs (AMD EPYC, Intel Xeon).", "HSE06 single point, 4 runs (164 atoms): 427 to 525 s each on 16 vCPUs (AMD EPYC)."]}